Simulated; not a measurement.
{"step": "Ru(EtCp)2* + O* → Ru(EtCp)* + cyclo[C(CH2CH3)(O)CHCHCHCH]*", "covered_by": "O*, 8 in the cell, or 5.0 a nm²", "abbreviations": {"EtCp": "ethylcyclopentadienyl, C7H9"}, "face": "Ru(0001)", "about": "Part of a network of reactions for the thermal atomic layer deposition of Ru on itself. The slab was cut from the crystal at rev-vdW-DF2's lattice (a = 2.711, c = 4.276 Å), and is 6.4 Å thick, with its lowest 50% of atoms held. In rev-vdW-DF2's tests of this slab with Cl, CO and an adatom, a finer k-mesh than the energies' moved an energy of adsorption by up to 0.01 eV (0.5%), a wider cell (where the site was the same) by 0.01 eV (0.6%), and more held layers by 0.07 eV (3.3%), where the percentages are of those energies' mean size.", "method": "Plane-wave PAW DFT in our DFT code. rev-vdW-DF2 made the structures and vibrations, from starts that learned potentials proposed, and r²SCAN+rVV10, optB88-vdW and RPBE are single points on those structures. optB88-vdW is close kin to rev-vdW-DF2, so their agreement shows little. RPBE has no dispersion, so it binds large fragments too weakly, to the slab and to each other. A star marks what is adsorbed. Energies are electronic, with no zero-point energy unless they say so. PET-MAD ran with D3 dispersion. The slab is Ru100, with its lowest 50 atoms held, in a cell of 1.59 nm² by 27.5 Å, with a dipole correction. Its k-mesh is 2×2 shifted for structures and 3×3 shifted for energies, which are extrapolated from a Gaussian smearing of 0.2 eV. Each energy had a search for lower electronic states. rev-vdW-DF2's also tested for a magnet, and the other methods have spin only where it found one. In a bond or a structure the slab's atoms are marked (s) and the layer's (l), and z is from the slab's highest atom under the layer alone. Atoms count as bonded within 1.22 times the sum of their covalent radii plus 0.1 Å, and hollows of different stacking aren't told apart. Wavenumbers are with the slab held still, so by the reduced mass the stretch of a bond to one of its atoms is too low, by up to about half where that atom is much the lighter. The layer is held still too, so the stretch of a heavy atom's bond to one of its light atoms can be several times too low. The layer's copies are spectators, and whatever the equation names is added to them. Every structure has that same count, which stay whole on the slab but are arranged anew, and its energy is taken against the layer alone, as its own search arranged it, which needn't be the lowest way. What is added can squeeze the spectators into the rest of a small cell, which can cost more than on a wide face at this coverage. Only a metal atom that is added, bare or in a complex, may bond to spectators, and not if one of its ligands is their like. Any other bond to one counts as another species, and so as another step. Whether such a layer would form, or last at a process's temperature, isn't tested here. Each reactant and product is at its lowest found, in a cell of its own with the whole layer. But Ru(EtCp)2* was sought by landing the free molecule, so a lower form may lie behind a barrier. A path may pass through such a form, and the values still count from the given one.", "the_layer_alone_in_rev-vdW-DF2": {"copies_by_their_bonds": {"O to 3 Ru": 8}}, "search": "The learned potential PET-MAD began 64 scans, tried tops in 80 further arrangements of the spectators, and refined the lowest. DFT tried 2 of its lowest paths, and a lower one may exist. Moves between sites, of the spectators too, are taken to be faster than the step.", "known_errors": ["Against 15 barriers of small molecules on Ru, Rh, Ir and NiAl, derived from measurements (three are those of functionals that match molecular beams, one of them RPBE), the mean absolute error was 0.41 eV (46% of the mean size) in rev-vdW-DF2, 0.50 (55%) in r²SCAN+rVV10, 0.35 (39%) in optB88-vdW and 0.16 (18%) in RPBE. On average rev-vdW-DF2 put the 7 from the gas 0.56 eV (77%) too low, the 5 splittings on the surface 0.29 eV (31%) too low and the 3 recombinations 0.28 eV (22%) too high. In rev-vdW-DF2, 29 differences between them of over 0.2 eV (0.87 on average) were 58% off, and 86% had the right sign. So rev-vdW-DF2 missed our pass mark (0.2 eV and 25%, with differences under 50% off and 85% right in sign). RPBE met it. Trends between faces are barely tested. No measured case had a halogen, a precursor or a large ligand, or was on Mo or a silicide.", "In all 26 whole reactions that were checked against tabulated enthalpies (of metal halides, carbonyls and RuO₄), all four methods put the way from the gaseous precursor to the film too far uphill, by a mean 1.6 to 1.9 eV a molecule (47% to 57% of the mean size). Their spread doesn't show this error, and how it's shared among the steps is unknown.", "That check is of clean faces. Among spectators only two values were checked, water's binding among O on Ru and CO's barrier to burning among O on Rh (with 0.44 of a layer, against the measured 0.5), and the mean absolute error was 0.18 eV (20% of the mean size) in rev-vdW-DF2, 0.33 (37%) in r²SCAN+rVV10, 0.18 (21%) in optB88-vdW and 0.27 (30%) in RPBE. These are too few for a pass.", "A lower arrangement may exist. A fragment that is no step's reactant has seldom had such a start.", "Of 161 random states and tops on covered faces, a search twice as long from another seed found one lower by over 0.1 eV for 29 (18%), by 1.12 eV at most, and only a higher one for 25. It found one for 1 of the 2 that had none.", "In 14 random cases with no spin in the narrower cells, VASP's r²SCAN+rVV10 gave the saddles' heights over their two ends within 0.008 eV of this program's on average (1.0% of their mean size), and 0.04 eV at worst."], "outcome": "The top is a saddle that was converged on DFT's forces, with a negative curvature along its mode. DFT relaxations from its two sides gave the structures before and after it. Those could stop at 0.05 eV/Å, so either may be a shelf and no true minimum. It's the highest point of a path of several stages, not all of which DFT followed. The reactants are still whole on both sides of this saddle, so it only changes how they're bound. A further search went on from there towards the products, and its top lies 0.52 eV lower in rev-vdW-DF2, though that is no converged saddle.", "top_above_the_reactants_eV": {"covered": {"rev-vdW-DF2": 2.19, "r²SCAN+rVV10": 2.31, "optB88-vdW": 2.07, "RPBE": 2.43, "range": "0.36 eV, 16% of their mean size (0.24 eV without RPBE)"}}, "rates": {"about": "By transition-state theory, at kT/h over the highest in free energy of the top and the two sides, with no tunnelling, diffusion or count of equivalent paths. Where two fragments meet, a constant is per site, and is to be multiplied by both coverages. The adsorbate's atoms vibrate harmonically on a rigid slab, with imaginary modes and those under 50 cm⁻¹ raised to that, which understates the entropy of what is loosely bound. They leave out the layer's own vibrations and the entropy of its arrangements. The products apart have no energy here, so no rise to them is counted.", "°C": [200, 300, 400], "forward": {"rev-vdW-DF2_zero_point_change_to_the_top_eV": -0.04, "rev-vdW-DF2_prefactor_over_the_top_at_300_°C_per_s": "1.8e+12", "log10_rate_constant_per_s": {"rev-vdW-DF2": [-10.7, -6.6, -3.8], "r²SCAN+rVV10": [-11.9, -7.7, -4.7], "optB88-vdW": [-9.4, -5.6, -3.0], "RPBE": [-13.3, -8.8, -5.7], "range": [3.9, 3.2, 2.7], "range_without_RPBE": [2.5, 2.1, 1.7]}}}, "in_rev-vdW-DF2": {"apart": {"Ru(EtCp)2*": "C to 1 Ru (×3); H to 1 Ru", "O*": "O to 3 Ru"}, "along_the_path": {"before": {"eV_against_the_top_on_the_structures_mesh": -1.83, "parting_Ru1–C32_Å": 2.17, "forming_C25–O34_Å": 3.53, "bonded": "C to 1 Ru; O to 3 Ru"}, "top": {"eV_against_the_top_on_the_structures_mesh": 0.0, "parting_Ru1–C32_Å": 2.25, "forming_C25–O34_Å": 3.09, "bonded": "C to 1 Ru (×3); O to 3 Ru"}, "after": {"eV_against_the_top_on_the_structures_mesh": -1.11, "parting_Ru1–C32_Å": 2.32, "forming_C25–O34_Å": 3.09, "bonded": "Ru to 1 Ru; C to 1 Ru (×2); C to 2 Ru; O to 3 Ru; Ru to a spectator's O"}}, "at_the_top": {"bonds_to_the_slab_Å": {"C28–Ru(s)": [2.23], "C30–Ru(s)": [2.14], "C32–Ru(s)": [2.24], "O34–Ru(s)": [1.98, 1.99, 2.0]}, "own_bonds_Å": {"C2–C6": 1.53, "Ru1–C9": 2.18, "C6–C9": 1.5, "Ru1–C10": 2.13, "C9–C10": 1.43, "Ru1–C12": 2.13, "C10–C12": 1.45, "Ru1–C14": 2.13, "C12–C14": 1.43, "Ru1–C16": 2.12, "C9–C16": 1.45, "C14–C16": 1.44, "C18–C22": 1.53, "C22–C25": 1.5, "C25–C26": 1.38, "C26–C28": 1.45, "Ru1–C30": 2.33, "C28–C30": 1.49, "Ru1–H31": 1.83, "C30–H31": 1.2, "Ru1–C32": 2.25, "C25–C32": 1.47, "C30–C32": 1.5}, "bader_charge_e": -0.6, "bader_charges_e": {"Ru1": 0.59, "C2": 0.04, "C6": 0.07, "C9": -0.06, "C10": -0.1, "C12": -0.09, "C14": -0.08, "C16": -0.09, "C18": 0.03, "C22": 0.06, "C25": -0.04, "C26": -0.05, "C28": -0.08, "C30": -0.23, "C32": -0.3, "O34": -0.88}, "work_function_eV": {"the_layer_alone": 5.69, "with_it": 4.29}, "wavenumbers_cm-1": "79i 33 46 58 64 66 76 86 104 130 148 163 189 194 209 242 260 273 364 374 385 393 408 409 424 430 458 492 551 561 572 593 616 625 744 754 758 761 803 808 820 827 844 856 872 886 896 899 934 968 981 993 1002 1026 1041 1042 1046 1052 1056 1090 1114 1184 1206 1223 1238 1247 1252 1275 1298 1339 1342 1360 1363 1370 1371 1400 1414 1432 1439 1445 1446 1452 1454 1484 2022 2681 2902 2906 2924 2943 2944 2988 3010 3011 3020 3022 3046 3116 3122 3125 3132 3142", "to_the_nearest_spectators_Å": ["H31–O(l) 2.10", "H33–O(l) 2.10", "H17–O(l) 2.48"]}}, "notes": ["Some of the clean face's values are from a cell of another width.", "The clean face's top is no saddle.", "The two faces' tops are bound in unlike ways, so their difference includes a change of path."], "run_times": ["a search for a fragment's layers with the learned potential PET-MAD (137 atoms): 3,325 s on 16 vCPUs (AMD EPYC).", "anneals by molecular dynamics, and relaxations with a learned potential, and not DFT (108 atoms): 91 s on one shared H100.", "relaxations with a learned potential, and not DFT (108 atoms): 1 s on one shared H100.", "rev-vdW-DF2 relaxation of a slab in our DFT code, 4 runs (108 atoms): 76 to 169 s each on 16 vCPUs (AMD EPYC).", "rev-vdW-DF2 single point on a slab in our DFT code, with a search for lower electronic states, 4 runs (108 to 142 atoms): 48 to 948 s each on 16 vCPUs (AMD EPYC).", "a search for a fragment's poses with the learned potential PET-MAD (133 atoms): 593 s on 16 vCPUs (AMD EPYC).", "a search for a step's saddles with the learned potential PET-MAD, 3 runs (134 to 142 atoms): 6,021 to 8,750 s each on 16 vCPUs (AMD EPYC, Intel Xeon).", "a search for a fragment's poses among spectators with the learned potential PET-MAD (141 atoms): 482 s on 16 vCPUs (AMD EPYC).", "rev-vdW-DF2 search for a saddle and its ends in our DFT code, with the learned potential PET-MAD choosing the steps, 2 runs (142 atoms): 4,895 to 11,047 s each on 16 vCPUs (AMD EPYC, Intel Xeon).", "r²SCAN+rVV10 single point on a slab in our DFT code, with a search for lower electronic states, 2 runs (108 to 142 atoms): 284 to 1,047 s each on 16 vCPUs (AMD EPYC, Intel Xeon).", "optB88-vdW single point on a slab in our DFT code, with a search for lower electronic states, 2 runs (108 to 142 atoms): 93 to 206 s each on 16 vCPUs (AMD EPYC, Intel Xeon).", "RPBE single point on a slab in our DFT code, with a search for lower electronic states, 2 runs (108 to 142 atoms): 75 to 426 s each on 16 vCPUs (AMD EPYC, Intel Xeon).", "rev-vdW-DF2 relaxation of a held top in our DFT code, with the learned potential PET-MAD choosing the steps (142 atoms): 313 s on 16 vCPUs (AMD EPYC).", "rev-vdW-DF2 force constants of an adsorbate by finite differences in our DFT code, 6 runs (142 atoms): 1,659 to 6,161 s each on 16 vCPUs (AMD EPYC, Intel Xeon)."]}